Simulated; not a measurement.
{"formula": "Fe4Co3", "space_group": "I4/mmm", "property": "magnetocrystalline anisotropy and orbital moments", "method": {"name": "r²SCAN with spin–orbit coupling, in the projected form, by second variation, summed by tetrahedra", "program": "dft", "known_error": "On 20 ferromagnetic metals in our tests, given their measured structures and orders, it had the measured easy direction for 16 and the anisotropy constant within a factor of two for 10, but another order can reverse its sign. r²SCAN has no unique form for spins that can tilt. On 60 random magnets with small cells, in the DFT code but with smearing, older PAW data and coarser k-meshes, the spin–orbit part in its multicollinear form, which we trust less, differed from the projected form's by a median of 21%, and had the other sign for 6. In the projected form, second variation came within 10% of self-consistent runs for 56 of the 58 of those that had both."}, "notes": ["The anisotropy is for 0 K, and includes the dipolar energy. We haven't tested the orbital moments against measurements.", "An element's sites are numbered as they come in the structure.", "The remaining notes are on the crystal's structure and ground state.", "r²SCAN puts the magnetic metals Cr, Fe and Co too low in energy beside many of their compounds, so one that has been made can seem unstable, most of all where that element is among its competing phases.", "r²SCAN can give a metal moments that are too large, or that the real one lacks, and can choose the wrong order."], "caution": "Some of these results are doubtful; see the notes after them.", "values": {"anisotropy_constant_MJ_per_m3": -0.029, "anisotropy_energy_meV_per_magnetic_atom": -0.0021, "easy_plane_at_right_angles_to": "c", "direction_is_clear_of_the_k_point_error": true, "field_that_turns_it_out_of_the_plane_T": 0.03, "spin_magnetisation_T": 2.48, "orbital_moments_μB": {"spins along c": {"Fe1": 0.053, "Fe2": 0.054, "Co1": 0.066, "Co2": 0.066}, "spins along a": {"Fe1": 0.052, "Fe2": 0.054, "Co1": 0.066, "Co2": 0.068}}}, "structure": {"cell": {"a": 2.835, "c": 19.99}, "sites": [["Fe", "4e", 0, 0, 0.2874], ["Fe", "4e", 0, 0, 0.4289], ["Co", "2a", 0, 0, 0], ["Co", "4e", 0, 0, 0.142]], "relaxed_in": "r²SCAN", "starting_structure": "a calculated one from the Alexandria database"}, "ground_state": {"method": "r²SCAN", "program": "dft", "energy_above_hull_meV_per_atom": 7, "magnetic_order": "ferromagnetic"}, "notes_on_the_results": {"notes": ["Spin–orbit coupling is added to the collinear state by second variation. In r²SCAN the spin moments within atomic spheres are Fe1 2.97, Fe2 3.08, Co1 1.96, Co2 1.96 μB. The magnetic atoms are taken to be those of Fe1, Fe2, Co1 and Co2.", "The spins lie in the plane at right angles to c. Along c they cost 0.0021 meV per magnetic atom more, so K = −0.0292 MJ/m³, to within about 0.0123 from the k-points and how they are summed.", "In meV per magnetic atom, the energy along a less that along c is made of −0.0005 from spin–orbit coupling in second variation with smearing, −0.0012 from removing the smearing and −0.0004 from the dipolar fields between the atoms (without a sample's shape). Half the change in each element's spin–orbit energy is Fe +0.0076, Co −0.0080. That splits what two elements cause together equally between them, and would add up to the first part if second order were exact. The shares leave out what removing the smearing adds, so they are at best a rough guide to which element causes the anisotropy.", "Orbital moments are means over a site's atoms, projected on orthogonalised (Löwdin) atomic orbitals, in second variation, and positive where parallel to the atom's spin.", "As a magnet it has no easy axis, and so no magnetic hardness.", "The elements' parts nearly cancel, so second variation may be far off a self-consistent result.", "The dipolar part is summed over the spin density of the run without spin–orbit coupling. It leaves out each atom's field on itself, taking an atom to be all the points that lie nearest to it. With touching spheres as the atoms, it would be −0.0003 meV per magnetic atom, in place of −0.0004.", "In its projected form, r²SCAN sees the spin density only along the direction that is being tested, so a tilt of the spins away from that direction has no exchange field.", "The finest k-mesh has 5,400 points. The directions' energies are summed on it by tetrahedra, which have no smearing but converge more slowly with the k-mesh. The density, the spin and orbital moments and the elements' shares have a Gaussian smearing of 0.1 eV. The PAW data and the cutoff, of 561 eV, are the defaults of the DFT code."]}, "run_times": {"this_property": ["r²SCAN single point (7 atoms, 675 k-points, spin-polarised): 34 s on 4 vCPUs (Intel Xeon).", "NumPy and SciPy, dipolar sum over the spin density: 8 s on 4 vCPUs (Intel Xeon).", "r²SCAN single point with force-theorem magnetic anisotropy, continued from the converged state (7 atoms, 675 k-points, 5,400-point k-mesh for the non-self-consistent bands, spin-polarised): 5.2 min on 4 vCPUs (Intel Xeon).", "Together these used 23 vCPU-minutes."]}}